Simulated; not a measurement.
{"formula": "LuScS2Cl2", "space_group": "Pmm2", "property": "Bader charges", "method": {"name": "r²SCAN+rVV10, with Bader's analysis of the density", "program": "our DFT code", "known_error": "In our tests on over 100 crystals, our DFT code's and VASP's mean charges of an element differed by 0.01 e in the median, and by about 0.3 e at most, in perchlorates, where our DFT code's match a calculation with all the electrons."}, "notes": ["A Bader charge is not an oxidation state: in a salt it's usually smaller, and in an alloy it also counts how the atoms share the space.", "Our own script averages the atoms' charges, and gives any maximum of the density on a bond between two like atoms of a non-metal or metalloid to those atoms.", "The remaining notes are on the crystal's structure and ground state.", "The gap in r²SCAN+rVV10 is typically 20 to 30% too narrow, by our tests."], "values": {"mean_charges_e": {"Lu": 2.03, "Sc": 1.94, "S": -1.28, "Cl": -0.71}, "mean_basin_volumes_Å3": {"Lu": 13.3, "Sc": 10.1, "S": 28.9, "Cl": 31.4}}, "structure": {"cell": {"a": 3.766, "b": 5.176, "c": 7.411}, "sites": [["Lu", "1a", 0, 0, 0], ["Sc", "1d", 0.5, 0.5, 0.29], ["S", "1b", 0, 0.5, 0.0497], ["S", "1c", 0.5, 0, 0.2542], ["Cl", "1b", 0, 0.5, 0.5149], ["Cl", "1c", 0.5, 0, 0.7615]], "relaxed_in": "r²SCAN+rVV10", "starting_structure": "a calculated one from the Open Quantum Materials Database"}, "ground_state": {"method": "r²SCAN+rVV10", "program": "our DFT code", "energy_above_hull_meV_per_atom": 13, "magnetic_order": "none"}, "run_times": {"this_property": ["Our DFT code, r²SCAN+rVV10 single point with Bader charges (6 atoms, 280 k-points): 40 s on 4 vCPUs (Intel Xeon)."]}}